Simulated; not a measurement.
{"formula": "Li2In2Se3S", "space_group": "C2", "property": "Bader charges", "method": {"name": "r²SCAN+rVV10, with Bader's analysis of the density", "program": "our DFT code", "known_error": "In our tests on over 100 crystals, our DFT code's and VASP's mean charges of an element differed by 0.01 e in the median, and by about 0.3 e at most, in perchlorates, where our DFT code's match a calculation with all the electrons."}, "notes": ["A Bader charge is not an oxidation state: in a salt it's usually smaller, and in an alloy it also counts how the atoms share the space.", "Our own script averages the atoms' charges, and gives any maximum of the density on a bond between two like atoms of a non-metal or metalloid to those atoms.", "The remaining notes are on the crystal's structure and ground state.", "The gap in r²SCAN+rVV10 is typically 20 to 30% too narrow, by our tests."], "structure": {"cell": {"a": 12.918, "b": 5.915, "c": 5.842, "beta": 116.61}, "sites": [["Li", "4c", 0.1182, 0, 0.8547], ["In", "4c", 0.1244, 0.4846, 0.3784], ["Se", "2a", 0, 0.7473, 0], ["Se", "4c", 0.2502, 0.7377, 0.7648], ["S", "2b", 0, 0.2412, 0.5]], "relaxed_in": "r²SCAN+rVV10", "starting_structure": "a calculated one from the Open Quantum Materials Database"}, "values": {"mean_charges_e": {"Li": 0.88, "In": 1.21, "Se": -1.01, "S": -1.14}, "mean_basin_volumes_Å3": {"Li": 3.7, "In": 20.5, "Se": 38.7, "S": 35.1}}, "ground_state": {"method": "r²SCAN+rVV10", "program": "our DFT code", "energy_above_hull_meV_per_atom": 2, "magnetic_order": "none"}, "run_times": {"this_property": ["Our DFT code, r²SCAN+rVV10 single point with Bader charges (8 atoms, 200 k-points): 51 s on 4 vCPUs (Intel Xeon)."]}}